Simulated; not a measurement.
{"material": "amorphous Si₂₉Te₇₁ oxide", "family": "optical oxide films and glasses", "design": {"base": "Te", "second": "Si", "second_percent": 29, "third": null, "third_percent": 0, "fourth": null, "fourth_percent": 0}, "nominal_atomic_percent": {"O": 66.67, "Si": 9.67, "Te": 23.67}, "method": "The learned potential PET-MAD-S 1.6 cooled 6 melts of about 102 atoms (starting temperature 3200 to 4000 K) at 70 to 88 K/ps, with its pressure corrected to DFT's, to 45% of their starting temperature, and then to 300 K in a few ps. r²SCAN+rVV10 then relaxed each glass's atoms and volume at 0 K. Springs kept the hot anions from pairing. So fast a quench leaves more disorder than a real glass has, and the composition may really crystallise or unmix. VASP then calculated the cells in r²SCAN+rVV10 at one k-point, without spin. A cell counts as relaxed if no force is over 0.15 eV/Å. A learned potential proposes how the ions follow a strain or a field, and directions in which it slides are pinned. That can leave one cell's modulus a fifth too high. The moduli are Voigt's averages, an upper bound. Neighbours are counted within 1.32 times the cation's usual distance to its three nearest anions, and their means are over the cations. The mean bond length averages each kind of bond's median. The formation energy is from the elements' crystals and molecules, whose runs had their own cutoff and k-meshes, with no correction. The electrons' responses are plain r²SCAN's. The spectrum is of independent electrons on a finer mesh, with the empty bands raised by HSE06's shift. Tauc's line is fitted where α is 30,000 to 200,000 per cm, and no gap is given where it ends well below the cells' lowest transitions. The index is at 633 nm, from ε∞ in a finite field, with that spectrum's dispersion.", "check_against_measurements": {"summary": "Against measurements on dense films and bulk glasses of oxides and oxynitrides, this method's mean error, and its root-mean-square error in a change, were: density 1% low and 5% (45 cases); Young's modulus 18% low and 21% (29 cases); index 1% high and 3% (34 cases); dielectric constant κ 3% low and 37% (76 cases); Tauc gap 13% low and 23% (31 cases, and 1 with no value). Over amorphous materials of all sorts, they were 1% high and 2% for 50 bond lengths, and 1% high and 13% for 53 coordination numbers. No formation energy or thermal conductivity was compared.", "properties": {"density": {"bar": "met", "least_change_taken_as_resolved": "12%"}, "Young's modulus": {"bar": "missed, with an error in a change of 21% (23% among films), against a bar of 11% and 64% for predicting no change", "least_change_taken_as_resolved": "26%"}, "refractive index": {"bar": "missed, with an error in a change of 4.1% among films, against a bar of 3.5% and 19% for predicting no change", "least_change_taken_as_resolved": "7%"}, "dielectric constant κ": {"bar": "missed, with an error in a change of 37% (45% among films), against a bar of 15% and 90% for predicting no change", "least_change_taken_as_resolved": "57%"}, "Tauc gap": {"bar": "missed, with an error in a change of 23%, against a bar of 9% and 39% for predicting no change", "least_change_taken_as_resolved": "26%"}, "mean bond length": {"bar": "missed, with an error in a change of 2.7% among films, against a bar of 2% and 22% for predicting no change", "least_change_taken_as_resolved": "4%"}, "mean coordination number": {"bar": "missed, with an error in a change of 13% (15% among films), against a bar of 10% and 69% for predicting no change", "least_change_taken_as_resolved": "17%"}}}, "density_g_per_cm3": {"mean": 4.778, "standard_error": 0.036, "cells": 6}, "youngs_modulus_gpa": {"mean": 50.071, "standard_error": 2.695, "cells": 6}, "refractive_index": {"mean": 2.006, "standard_error": 0.007, "cells": 4}, "static_dielectric_constant": {"mean": 15.215, "standard_error": 0.688, "cells": 4}, "tauc_gap_ev": {"mean": 3.704, "standard_error": 0.099, "cells": 4}, "mean_coordination": {"mean": 4.074, "standard_error": 0.029, "cells": 6}, "mean_bond_length_angstrom": {"mean": 1.868, "standard_error": 0.005, "cells": 6}, "formation_energy_ev_per_atom": {"mean": -1.609, "standard_error": 0.008, "cells": 6}, "reuss_lower_bound_on_youngs_modulus_gpa": 43.53, "neighbours": {"O": {"Si": {"number": 0.586, "median_distance_angstrom": 1.627}, "Te": {"number": 1.451, "median_distance_angstrom": 1.965}}, "Si": {"O": {"number": 4.034, "median_distance_angstrom": 1.627}}, "Te": {"O": {"number": 4.09, "median_distance_angstrom": 1.965}}}, "spectrum": {"note": "Near and below the gap it includes the defect states that so fast a quench leaves.", "photon_energy_ev": [2.7, 3.2, 3.7, 4.2, 4.7, 5.2, 5.7, 6.2, 6.7], "epsilon_2": [0.0, 0.0, 0.048, 0.367, 1.249, 2.52, 3.457, 4.043, 4.37]}, "notes_on_the_results": {"remarks": ["HSE06's highest filled and lowest empty levels at Γ, which may be a defect's, lie 3.92, 3.65, 3.66, 3.48 eV apart in the cells. It puts the six levels on each side of the gap 0.89 eV further apart, on average, than r²SCAN does.", "Tauc's line is fitted to the cells' mean r²SCAN spectrum of independent electrons, raised by that much, where α is 30,000 to 200,000 cm⁻¹. α first reaches 10,000 cm⁻¹ at 3.90 eV and 100,000 cm⁻¹ at 4.60 eV.", "The cells' own indices are 1.990, 2.015, 1.999, 2.019, and those cells' mean density is 4.812 g/cm³."]}, "run_times": ["melt and quench on the learned potential PET-MAD-S 1.6 (with VASP's single points, to correct its pressure), 6 runs (99 to 102 atoms): 5,722 to 9,809 s each on 4 vCPUs (AMD EPYC).", "r²SCAN+rVV10 relaxation in VASP, 6 runs (99 to 102 atoms): 476 to 3,036 s each on 16 vCPUs (AMD EPYC, Intel Xeon).", "r²SCAN response to a field in VASP, 4 runs (99 to 102 atoms): 1,320 to 1,912 s each on 16 vCPUs (AMD EPYC, Intel Xeon).", "r²SCAN+rVV10 force constants in VASP, 4 runs (99 to 102 atoms): 590 to 1,012 s each on 16 vCPUs (AMD EPYC).", "r²SCAN+rVV10 elastic constants in VASP, 6 runs (99 to 102 atoms): 828 to 1,438 s each on 16 vCPUs (AMD EPYC, Intel Xeon).", "HSE06 levels in VASP, 4 runs (99 to 102 atoms): 175 to 309 s each on 16 vCPUs (AMD EPYC).", "r²SCAN optical spectrum in VASP, 4 runs (99 to 102 atoms): 562 to 700 s each on 16 vCPUs (AMD EPYC, Intel Xeon)."]}